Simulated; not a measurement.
{"material": "amorphous SiO₂/largely crystalline HfO₂ with an oxide layer of 75% Gd and 25% V", "family": "dipole layers between amorphous silica and largely crystalline hafnia", "design": {"dopant": "V", "codopant": "Gd", "share": 75}, "added_cations_1e14_per_cm2": {"Gd": 5.44, "V": 1.81}, "method": "Learned potentials made this structure. NEP89 quenched the two films, and PET-MAD relaxed them, and then, with every mass set to 25 u, melted the middle of the stack at 5000 K, held it at 3200 K for 4.5 ps, cooled it to 1400 K in 9 ps and then to 100 K, and relaxed it. r²SCAN in VASP at 420 eV (PAW, Γ point, dipole correction) then relaxed it for up to 12 steps, towards 0.12 eV/Å. Atoms tagged 0 stayed where the potentials put them, and those tagged 2 moved as one body. A threshold shift is the vacuum step of a blank, which is the same stack with a layer of HfO₂, less this stack's. The learned potential is poor for open 4f shells, so it melted Y in place of Gd, and only the DFT relaxation tells the two apart. There Gd is trivalent, with its 4f electrons held in the core, so their levels are left out of the gap. Our DFT code has no PAW file of Eu, Gd or Yb with 4f in the core, so VASP calculated these cells. The undoped ones are our DFT code's.", "check_against_measurements": "This method missed its check: for six elements, differences between mean shifts were 0.32 V off, where 0.25 was allowed and predicting no change gives 0.44. That supports a large change's direction, and not its size. The other quantities are unchecked. Measured with Gd alone, in other stacks: about −0.35 V from a cap of unknown dose, though +0.11 V without the gate's silicon overlayer (Caraveo-Frescas et al., Applied Physics Letters, 2012). No measured shift was compared for V.", "limits": "There is no silicon channel, gate metal or fixed charge, and the layer was put at the interface by hand. The potentials have no explicit long-range electrostatics. PET-MAD's energies favour large dipoles more than r²SCAN's do, so it probably exaggerates differences between layers. The slab's free faces can set its gap. The melt's height is fixed by an assumed volume for each oxide, which the added thickness mostly repeats.", "note": "This is one small glass. Its step scatters from glass to glass by 0.6 to 1.2 V, depending on the layer, so only the mean of many is a prediction. A state's shares are of its weight inside VASP's PAW spheres, and another division would give other shares.", "zero_of_the_shifts": "The blank only adds HfO₂ to HfO₂, which should shift nothing, yet its vacuum step lies 0.26 ± 0.05 V from that of the stack with no layer, for an unknown cause. So the zero of these shifts is unsure by about that much, and those from the blank were mostly more negative than the measured ones.", "threshold_shift_of_all_cells_V": {"mean": -0.349, "standard_error": 0.066, "cells": 128, "mean_from_the_stack_with_no_layer": -0.084}, "r2SCAN": {"vacuum_step_hafnia_less_silica_eV": -0.616, "slab_gap_eV": 2.426, "highest_filled_state_shares": {"O": 0.89, "Si": 0.0, "Hf": 0.01, "Gd": 0.1, "V": 0.01}, "lowest_empty_state_shares": {"O": 0.18, "Si": 0.01, "Hf": 0.01, "Gd": 0.02, "V": 0.78}, "threshold_shift_V": -1.206, "largest_force_left_eV_per_angstrom": 0.371, "dopants": {"Gd": {"effective_coordination_number": 5.25, "oxygen_bond_angstrom": 2.268, "share_of_its_oxygens_on_Si": 0.31, "share_of_its_oxygens_on_Hf": 0.62}, "V": {"effective_coordination_number": 3.95, "oxygen_bond_angstrom": 1.735, "share_of_its_oxygens_on_Si": 0.25, "share_of_its_oxygens_on_Hf": 0.38}}, "Si_O_Si_bridges": 43, "oxygens_on_one_Si": 10, "O_O_bonds": 0}, "structure_from_the_learned_potentials": {"cell_angstrom": [10.5, 10.5, 29.0], "elements": "O O Si O O O O O O Si Si Si Si O O Si O Si O O O Si Si O O Si O O Si O O O O Si O Si Si O O Si O O O O O O O O Si O O O Si O O O O Si Si Si Si O Si Si O O O O O Si O O Hf O O Hf O Hf Hf O O O Hf Hf O O Hf O Hf O Hf O O O Hf O Hf O O O O O Hf O O O O O O O O O O O O O O O O Hf O O Hf Hf O O O Hf O O Hf Hf O O O Hf O O Hf Hf O Hf Hf Hf O O Gd V O O V Gd Gd O Gd O O O Gd O O O Gd O O O", "tags": "1100100101001000111011101110101010011110011010010110010101100001001110102121212121212111222222121111122122221112111121111112112222112222122121221111111111111111111111", "positions_angstrom": [[2.275, 2.222, 9.72], [4.306, 8.631, 9.693], [0.344, 5.976, 6.032], [9.718, 9.804, 5.221], [6.01, 3.247, 10.417], [4.152, 6.838, 7.719], [7.251, 0.693, 5.105], [9.91, 4.853, 11.696], [0.529, 8.757, 7.34], [6.807, 10.183, 11.213], [0.458, 9.596, 8.712], [3.5, 6.407, 6.292], [3.956, 5.854, 11.231], [6.832, 5.11, 6.582], [0.654, 3.058, 7.764], [5.507, 4.121, 6.451], [6.865, 10.261, 9.601], [9.689, 9.226, 11.338], [7.422, 5.142, 8.931], [6.113, 8.684, 7.725], [0.325, 10.198, 11.999], [5.944, 4.431, 9.268], [9.458, 6.209, 12.515], [4.323, 5.068, 5.835], [9.768, 7.642, 11.744], [2.889, 8.403, 10.477], [3.377, 4.503, 11.807], [5.189, 3.599, 7.959], [0.841, 2.122, 9.06], [5.562, 2.706, 5.579], [5.661, 3.15, 13.064], [8.28, 10.356, 7.308], [6.209, 1.104, 11.713], [6.818, 10.139, 7.992], [4.544, 0.043, 5.189], [0.986, 0.98, 12.824], [1.23, 10.273, 15.682], [5.867, 9.087, 11.924], [9.713, 9.289, 9.704], [5.759, 1.071, 5.742], [3.595, 9.379, 7.339], [4.71, 6.829, 12.393], [8.19, 2.914, 11.904], [9.48, 6.137, 6.962], [2.746, 6.797, 10.642], [8.721, 3.647, 7.312], [3.735, 7.748, 5.33], [1.715, 9.096, 9.66], [0.486, 8.895, 5.705], [10.152, 2.618, 10.103], [8.002, 6.147, 13.149], [1.92, 6.02, 6.51], [4.563, 8.34, 8.143], [0.132, 2.378, 12.628], [1.916, 9.595, 5.261], [5.027, 5.554, 10.008], [0.292, 7.362, 5.136], [4.577, 8.463, 12.675], [6.615, 2.687, 11.872], [8.717, 0.44, 5.837], [3.476, 9.358, 5.711], [0.119, 4.393, 5.554], [10.071, 3.192, 6.548], [9.752, 3.222, 11.56], [9.642, 1.796, 5.835], [0.574, 0.648, 8.336], [3.206, 8.99, 11.978], [2.517, 1.268, 12.515], [0.82, 0.648, 14.398], [8.234, 5.179, 7.449], [8.28, 9.888, 11.79], [5.866, 0.78, 7.338], [6.643, 5.783, 22.368], [2.89, 2.941, 16.029], [4.894, 6.896, 22.077], [6.79, 6.722, 18.11], [6.641, 4.41, 23.84], [4.916, 4.2, 19.615], [1.395, 3.119, 23.468], [4.914, 5.797, 18.289], [3.145, 4.41, 23.839], [6.571, 0.206, 20.188], [8.394, 8.369, 23.464], [3.062, 1.863, 17.789], [1.396, 9.624, 21.882], [1.041, 2.92, 17.864], [8.367, 4.096, 19.819], [10.15, 2.939, 20.001], [3.142, 5.783, 22.366], [3.143, 9.66, 23.84], [10.144, 0.536, 22.364], [10.144, 4.412, 23.841], [3.144, 1.969, 23.895], [6.644, 7.219, 23.893], [1.468, 9.493, 19.822], [1.395, 4.374, 21.884], [10.246, 6.868, 18.6], [10.227, 5.536, 20.188], [1.249, 8.668, 15.188], [1.431, 8.032, 18.317], [1.544, 0.568, 18.544], [8.392, 4.374, 21.885], [8.394, 3.119, 23.468], [10.089, 8.278, 20.035], [10.144, 1.971, 23.892], [3.143, 7.218, 23.891], [4.894, 1.648, 22.078], [10.144, 7.222, 23.892], [4.744, 8.661, 14.284], [10.415, 0.021, 16.648], [8.596, 8.016, 18.01], [8.392, 9.624, 21.88], [6.618, 3.05, 19.806], [10.108, 0.258, 20.2], [6.525, 8.268, 19.456], [4.608, 0.393, 18.085], [8.393, 6.898, 22.077], [3.096, 3.005, 19.559], [6.735, 5.557, 20.124], [4.765, 9.496, 16.275], [3.181, 0.194, 20.337], [8.536, 5.408, 18.244], [10.182, 1.415, 18.507], [6.643, 0.533, 22.368], [1.552, 5.453, 18.188], [4.87, 3.04, 17.786], [10.143, 9.662, 23.834], [1.395, 8.369, 23.464], [4.893, 9.621, 21.883], [1.395, 1.65, 22.077], [8.295, 9.361, 19.785], [1.372, 4.076, 19.761], [4.895, 4.372, 21.882], [6.644, 1.969, 23.894], [6.644, 9.66, 23.839], [4.894, 8.367, 23.466], [3.144, 5.475, 20.234], [8.393, 1.65, 22.077], [3.143, 0.533, 22.368], [3.133, 6.886, 18.704], [1.393, 6.899, 22.076], [4.783, 9.564, 19.734], [10.143, 5.784, 22.368], [4.895, 3.118, 23.466], [0.052, 6.512, 16.423], [7.257, 5.544, 16.243], [3.66, 2.487, 11.276], [8.188, 4.074, 16.579], [0.168, 6.295, 13.733], [4.252, 8.398, 17.877], [0.009, 7.455, 15.015], [8.208, 9.548, 16.399], [1.21, 4.316, 16.239], [9.056, 8.237, 14.849], [6.546, 1.603, 18.106], [4.709, 5.414, 15.052], [6.343, 0.191, 16.162], [2.788, 0.035, 16.173], [4.944, 3.435, 15.221], [7.05, 2.956, 16.004], [3.194, 8.198, 20.18], [6.386, 8.028, 16.415], [6.293, 6.642, 14.504], [8.392, 0.233, 18.266], [9.595, 3.966, 15.688], [8.574, 2.89, 18.017]]}, "structure_after_r2SCAN": {"cell_angstrom": [10.5, 10.5, 29.0], "elements": "O O Si O O O O O O Si Si Si Si O O Si O Si O O O Si Si O O Si O O Si O O O O Si O Si Si O O Si O O O O O O O O Si O O O Si O O O O Si Si Si Si O Si Si O O O O O Si O O Hf O O Hf O Hf Hf O O O Hf Hf O O Hf O Hf O Hf O O O Hf O Hf O O O O O Hf O O O O O O O O O O O O O O O O Hf O O Hf Hf O O O Hf O O Hf Hf O O O Hf O O Hf Hf O Hf Hf Hf O O Gd V O O V Gd Gd O Gd O O O Gd O O O Gd O O O", "tags": "1100100101001000111011101110101010011110011010010110010101100001001110102121212121212111222222121111122122221112111121111112112222112222122121221111111111111111111111", "positions_angstrom": [[2.485, 2.19, 9.431], [4.26, 8.596, 9.69], [0.344, 5.976, 6.032], [9.718, 9.804, 5.221], [6.195, 3.232, 10.379], [4.152, 6.838, 7.719], [7.251, 0.693, 5.105], [9.968, 4.711, 11.453], [0.529, 8.757, 7.34], [6.778, 10.182, 11.216], [0.458, 9.596, 8.712], [3.5, 6.407, 6.292], [3.923, 5.708, 11.094], [6.832, 5.11, 6.582], [0.654, 3.058, 7.764], [5.507, 4.121, 6.451], [6.83, 10.308, 9.602], [9.65, 9.138, 11.275], [7.453, 5.173, 8.923], [6.113, 8.684, 7.725], [0.267, 10.109, 11.956], [6.01, 4.399, 9.233], [9.566, 6.066, 12.302], [4.323, 5.068, 5.835], [9.789, 7.537, 11.564], [2.84, 8.282, 10.446], [3.399, 4.337, 11.677], [5.189, 3.599, 7.959], [0.972, 2.086, 8.985], [5.562, 2.706, 5.579], [6.028, 3.384, 13.073], [8.28, 10.356, 7.308], [6.235, 1.136, 11.753], [6.818, 10.139, 7.992], [4.544, 0.043, 5.189], [1.108, 0.839, 12.67], [1.567, 9.899, 15.39], [5.754, 9.119, 11.845], [9.67, 9.294, 9.649], [5.759, 1.071, 5.742], [3.595, 9.379, 7.339], [4.755, 6.664, 12.205], [8.378, 2.678, 11.816], [9.48, 6.137, 6.962], [2.719, 6.661, 10.51], [8.721, 3.647, 7.312], [3.735, 7.748, 5.33], [1.676, 9.035, 9.669], [0.486, 8.895, 5.705], [10.368, 2.446, 10.119], [8.139, 5.964, 12.986], [1.92, 6.02, 6.51], [4.563, 8.34, 8.143], [0.302, 2.291, 12.641], [1.916, 9.595, 5.261], [5.02, 5.471, 9.907], [0.292, 7.362, 5.136], [4.58, 8.28, 12.568], [6.791, 2.705, 11.854], [8.717, 0.44, 5.837], [3.476, 9.358, 5.711], [0.119, 4.393, 5.554], [10.071, 3.192, 6.548], [9.915, 3.085, 11.522], [9.642, 1.796, 5.835], [0.574, 0.648, 8.336], [3.137, 8.745, 11.988], [2.57, 1.059, 12.082], [1.242, 0.476, 14.236], [8.234, 5.179, 7.449], [8.224, 9.746, 11.776], [5.866, 0.78, 7.338], [6.954, 5.189, 22.003], [3.284, 2.387, 15.792], [5.205, 6.302, 21.712], [7.062, 6.166, 17.767], [6.952, 3.816, 23.475], [5.229, 3.662, 19.323], [1.706, 2.525, 23.103], [5.204, 5.259, 18.02], [3.455, 3.816, 23.474], [6.885, -0.374, 19.848], [8.705, 7.775, 23.099], [3.366, 1.32, 17.527], [1.707, 9.03, 21.516], [1.364, 2.379, 17.523], [8.699, 3.586, 19.451], [10.466, 2.382, 19.664], [3.453, 5.189, 22.001], [3.454, 9.066, 23.475], [10.455, -0.058, 21.999], [10.454, 3.818, 23.476], [3.455, 1.375, 23.53], [6.955, 6.625, 23.528], [1.773, 8.925, 19.48], [1.706, 3.78, 21.519], [10.55, 6.326, 18.213], [10.501, 4.968, 19.794], [1.654, 8.354, 14.779], [1.737, 7.49, 17.987], [1.853, 0.037, 18.255], [8.703, 3.78, 21.52], [8.705, 2.525, 23.103], [10.393, 7.706, 19.667], [10.455, 1.377, 23.527], [3.454, 6.624, 23.526], [5.205, 1.054, 21.713], [10.455, 6.628, 23.527], [4.833, 8.297, 14.159], [10.738, -0.442, 16.336], [8.881, 7.456, 17.669], [8.703, 9.03, 21.515], [6.955, 2.541, 19.518], [10.42, -0.321, 19.857], [6.832, 7.717, 19.103], [4.896, -0.146, 17.827], [8.704, 6.304, 21.712], [3.396, 2.471, 19.256], [7.072, 5.019, 19.768], [5.005, 9.026, 16.076], [3.488, -0.384, 19.991], [8.795, 4.884, 17.805], [10.509, 0.865, 18.18], [6.954, -0.061, 22.002], [1.841, 4.918, 17.84], [5.21, 2.522, 17.548], [10.454, 9.068, 23.469], [1.706, 7.775, 23.099], [5.204, 9.027, 21.518], [1.706, 1.056, 21.712], [8.616, 8.78, 19.439], [1.668, 3.521, 19.402], [5.206, 3.778, 21.517], [6.955, 1.375, 23.529], [6.955, 9.066, 23.474], [5.205, 7.773, 23.101], [3.426, 4.913, 19.891], [8.704, 1.056, 21.711], [3.454, -0.061, 22.003], [3.423, 6.322, 18.378], [1.704, 6.305, 21.71], [5.079, 8.97, 19.424], [10.454, 5.19, 22.003], [5.206, 2.524, 23.101], [0.41, 6.115, 16.054], [7.15, 4.767, 15.939], [3.83, 2.342, 11.016], [8.449, 3.49, 16.246], [0.438, 6.039, 13.32], [4.552, 7.848, 17.603], [0.419, 7.116, 14.668], [8.479, 9.001, 16.048], [1.62, 3.815, 15.845], [9.493, 7.938, 14.446], [6.87, 1.016, 17.87], [4.446, 5.128, 15.031], [6.613, -0.372, 15.921], [3.106, -0.398, 15.946], [5.3, 3.224, 15.3], [7.472, 2.23, 15.652], [3.484, 7.621, 19.857], [6.649, 7.447, 16.083], [6.195, 6.131, 14.218], [8.738, -0.33, 17.952], [9.885, 3.581, 15.382], [8.906, 2.369, 17.699]]}, "run_times": ["melt and quench of 2 cells with the learned potential PET-MAD, 64 runs (166 atoms): 2,123 to 7,068 s each on 4 vCPUs (AMD EPYC, Intel Xeon).", "r²SCAN relaxation in VASP, 128 runs (166 atoms): 1,186 to 7,533 s each on 16 vCPUs (AMD EPYC, Intel Xeon).", "HSE06 single point in VASP, 4 runs (166 atoms): 1,596 to 2,105 s each on 16 vCPUs (AMD EPYC)."]}